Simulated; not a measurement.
{"formula": "La2ZnAl", "space_group": "Fm-3m", "property": "optical response and colour of a metal", "method": {"name": "r²SCAN", "program": "dft", "known_error": "In our tests on 21 metals, its reflectance near 633 nm missed the measured one by 4 percentage points in the median, but by 19 to 28 in copper, TiN and AuAl₂, and in an earlier test by 38 in VN."}, "notes": ["The spectrum is that of independent particles, without local fields or spin–orbit coupling. The free electrons' damping isn't calculated, but taken as 0.1 eV. The transitions between bands are smeared by 0.1 eV, and their lifetimes, which would smooth peaks and dips, are left out.", "A reflectance is a flat surface's at normal incidence, and the colour is that of its mirror reflection in daylight. They and ε are means over polarisations. The film is free-standing and has that mean ε, and the sunlight is AM1.5G. The sphere is far smaller than the wavelength, and a value for a range is a mean over photon energy. The dip is the lowest clear local minimum from 390 to 750 nm, and its place is only rough.", "r²SCAN misplaces the f levels of La, so the transitions from or to them are unreliable.", "The lowest plasmon is taken as the first energy at which ε₁ rises through zero with an ε₂ under 2, or under 5 if that zero is sharp. The strongest peak of energy loss can lie far higher. Over 8 eV ε₁ often grazes zero, so the plasmon can be many eV wide, and another zero could have counted. Its energy hasn't been tested against measurement."], "values": {"unscreened_plasma_energy_of_free_electrons_eV": 3.09, "lowest_plasmon_eV": 11.83, "interband_onset_eV": null, "reflectance_percent": {"450 nm": 64, "550 nm": 60, "633 nm": 58, "650 nm": 58}, "permittivity_at_633_nm": {"ε1": -1.6, "ε2": 24}, "dip_in_reflectance": {"wavelength_nm": 650, "reflectance_percent": 58}, "interband_ε2": {"0.5 eV": 64, "0.75 eV": 29, "1 eV": 39, "1.25 eV": 38, "1.5 eV": 34, "2 eV": 24, "3 eV": 9.9, "5 eV": 5.0}, "plasmonic_quality_−ε1/ε2_at_633_nm": 0.06, "colour_CIELAB": {"L*": 82, "a*": -3, "b*": -3, "C*": 4}, "sunlight_absorbed_by_an_opaque_piece_percent": 39, "daylight_through_a_10_nm_film_percent": 18, "absorption_of_a_small_sphere_in_water_um2_per_um3": {"400 to 700 nm": 15, "700 to 1350 nm": 4.0}, "mean_interband_ε2_from_800_to_2500_nm": 37}, "structure": {"cell": {"a": 7.592}, "sites": [["La", "8c", 0.25, 0.25, 0.25], ["Zn", "4a", 0, 0, 0], ["Al", "4b", 0.5, 0.5, 0.5]], "relaxed_in": "r²SCAN", "starting_structure": "a calculated one from the Alexandria database"}, "ground_state": {"method": "r²SCAN", "program": "dft", "energy_above_hull_meV_per_atom": 43, "magnetic_order": "none"}, "notes_on_the_results": {"notes": ["The mean ε₁ first rises through zero at 0.33 eV, but with an ε₂ of 44 that is too damped to count as a plasmon. The lowest zero that is sharp, or has little loss, is the plasmon at 11.83 eV.", "Up to 8 eV, the mean ε₂ of the transitions between bands has local peaks of 68 at 0.5 eV, 39 at 1.3 eV and 6.7 at 5.2 eV. It is already over 1 at 0.3 eV, the lowest energy that is looked at, so no onset is given. A clear window, in which it stays under 1 just above the plasmon, is looked for only where the plasmon lies under 5 eV.", "Between 0.5 and 5 eV, a small sphere of it in water absorbs with its most prominent peak at 4.72 eV, where its cross-section for each volume is 98 μm² per μm³ and ε is −2.0 + 4.7i. The sphere's plasmon needs ε₁ near −3.5 and a small ε₂."]}, "run_times": {"this_property": ["r²SCAN single point with independent-particle optics (4 atoms, 8×8×8 k-mesh, 75 bands, k·p interpolation between the k-points): 20 s on 4 vCPUs (AMD EPYC)."]}}